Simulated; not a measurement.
{"formula": "SmCd2", "space_group": "P6/mmm", "property": "Bader charges", "method": {"name": "r²SCAN, with Bader's analysis of the density", "program": "our DFT code", "known_error": "In our tests on ten compounds of lanthanides with 4f in the core, our DFT code's charge on the lanthanide was 0.03 to 0.08 e higher than VASP's, and no other element's differed by more."}, "notes": ["A Bader charge is not an oxidation state: in a salt it's usually smaller, and in an alloy it also counts how the atoms share the space.", "Our own script averages the atoms' charges, and gives any maximum of the density on a bond between two like atoms of a non-metal or metalloid to those atoms.", "Electrons between the atoms, as in an electride, count as an atom's unless the density has a maximum there.", "The remaining notes are on the crystal's structure and ground state.", "A measured crystal that otherwise matches it is reported with a distortion to a lower symmetry, which the calculated one lacks.", "Sm is calculated as trivalent, with its 4f electrons held in the core, so their moment and levels are left out. Its PAW file is pslibrary's, regenerated with an added f projector that was set by agreement with VASP."], "caution": "The crystal's structure or ground state is in some doubt; see the notes after the results.", "structure": {"cell": {"a": 4.953, "c": 3.544}, "sites": [["Sm", "1a", 0, 0, 0], ["Cd", "2d", "1/3", "2/3", 0.5]], "relaxed_in": "r²SCAN", "starting_structure": "a measured one from the Crystallography Open Database"}, "values": {"mean_charges_e": {"Sm": 1.35, "Cd": -0.68}, "mean_basin_volumes_Å3": {"Sm": 21.6, "Cd": 26.8}}, "ground_state": {"method": "r²SCAN", "program": "our DFT code", "energy_above_hull_meV_per_atom": 0, "magnetic_order_without_4f_moments": "ferromagnetic", "kind_of_order_is_decided_in_this_method": false}, "notes_on_the_results": {"notes": ["The remaining notes are on the crystal's structure and ground state.", "The crystal's relaxation began in space group P-3m1 with 3 atoms in the primitive cell, and ended within 0.03 Å of the higher symmetry of space group P6/mmm.", "The magnetic order is undecided, since the lowest states are too close to rank with confidence. DFT often gives a metal weak moments, outside its 4f shells, that the real one lacks, so this one's may not be real."]}, "run_times": {"this_property": ["Our DFT code, r²SCAN single point with Bader charges (3 atoms, 3,087 k-points, spin-polarised): 50 s on 4 vCPUs (AMD EPYC)."]}}